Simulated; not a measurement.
{"formula": "Na3BN2", "space_group": "P2_1/c", "property": "lattice thermal conductivity", "of": {"temperature_K": 300}, "method": {"name": "the phonons' Boltzmann equation with three-phonon, four-phonon and isotope scattering, and wave-like tunnelling between branches, on forces from r²SCAN", "program": "Our DFT code, phono3py 4.13 and FourPhonon 1.3, with our own scripts for the force constants", "known_error": "In our test of r²SCAN near 300 K on 44 crystals that are bonded in three dimensions, it lay typically 13% above single crystals' measured values and 50% above polycrystals', and one in ten was off by a factor of 2."}, "notes": ["The conductivity is a mean over directions, for the perfect lattice as it is at 0 K, whether or not that survives to this temperature.", "The force constants were fitted to the forces in 70 randomly displaced supercells, with Born charges found by perturbation theory in our DFT code with r²SCAN.", "The strongest bonds set the cubic forces' share, which says little of a loosely held atom.", "The carriers' medians are weighted by the heat that each mode carries, and that of the free path needn't be the product of the other two. These medians follow whichever modes still carry the heat, so more scattering can raise them.", "Branches are counted from the lowest at each wavevector.", "The phonons' mesh has 225 wavevectors, and a listed mode's share of the heat is that of all its equivalent wavevectors together. The modes nearest Γ also stand for the longer waves that the mesh misses, so their shares, and those of the lowest frequencies, depend on the mesh.", "Tunnelling between branches is in the conductivity, and is left out of the shares of the heat and of the medians.", "An element's sites are numbered in the order in which the structure lists them.", "Wavevectors q are in the reciprocal axes of the conventional cell.", "The remaining notes are on the crystal's structure and ground state.", "The gap in r²SCAN is typically 20 to 30% too narrow, by our tests."], "structure": {"cell": {"a": 5.679, "b": 7.887, "c": 7.819, "beta": 111.3}, "sites": [["Na", "4e", 0.24, 0.0206, 0.378], ["Na", "4e", 0.2513, 0.032, 0.9917], ["Na", "4e", 0.258, 0.7084, 0.1865], ["B", "4e", 0.2141, 0.178, 0.6764], ["N", "4e", 0.0097, 0.2204, 0.1296], ["N", "4e", 0.4173, 0.075, 0.7236]], "relaxed_in": "r²SCAN", "starting_structure": "a measured one from the Crystallography Open Database"}, "values": {"conductivity_W_per_m_K": 2.6, "conductivity_by_axis_W_per_m_K": {"a": 2.7, "b": 2.3, "c": 2.7}, "principal_conductivities_W_per_m_K": [2.3, 2.6, 2.9], "isotopically_pure_conductivity_W_per_m_K": 2.6, "conductivity_in_100_nm_grains_W_per_m_K": 2.2, "conductivity_by_axis_within_one_100_nm_grain_W_per_m_K": {"a": 2.3, "b": 2.0, "c": 2.3}, "frequency_below_which_heat_is_carried_in_100_nm_grains_cm-1": {"50%": 74, "90%": 203}, "percent_of_heat_by_the_lowest_three_branches_in_100_nm_grains": 68, "lattice_thermal_diffusivity_mm2_per_s": 1.1, "isochoric_heat_capacity_MJ_per_m3_K": 2.36, "heat_carriers": {"median_free_path_nm": 16, "median_speed_km_per_s": 3.2, "median_lifetime_ps": 3.8, "percent_of_heat_capacity_that_carries_half_the_heat": 0.74}, "frequency_below_which_heat_is_carried_cm-1": {"50%": 66, "90%": 191}, "percent_of_heat_by_frequency_cm-1": {"0 to 50": 32, "50 to 75": 26, "75 to 100": 18, "100 to 125": 5, "125 to 150": 3, "150 to 175": 5, "175 to 200": 4, "200 to 225": 3, "225 to 250": 2, "over 250": 4}, "percent_of_heat_by_branch": {"1": 26, "2": 23, "3": 24, "4": 3, "5": 2, "6": 1, "7 to 72": 22}, "modes_that_carry_the_most_heat": [{"branch": 3, "at": "q = (1/9, 0, 0)", "equivalent_wavevectors": 2, "frequency_cm-1": 46, "speed_km_per_s": 6.4, "lifetime_ps": 11, "percent_of_heat": 3.6}, {"branch": 3, "at": "q = (0, 0, 1/5)", "equivalent_wavevectors": 2, "frequency_cm-1": 57, "speed_km_per_s": 6.2, "lifetime_ps": 6.6, "percent_of_heat": 2.7}, {"branch": 3, "at": "q = (1/9, 0, −1/5)", "equivalent_wavevectors": 2, "frequency_cm-1": 56, "speed_km_per_s": 6.0, "lifetime_ps": 6.7, "percent_of_heat": 2.6}, {"branch": 3, "at": "q = (0, 1/5, 1/5)", "equivalent_wavevectors": 4, "frequency_cm-1": 75, "speed_km_per_s": 5.7, "lifetime_ps": 4.4, "percent_of_heat": 2.5}, {"branch": 3, "at": "q = (1/9, 1/5, 0)", "equivalent_wavevectors": 4, "frequency_cm-1": 73, "speed_km_per_s": 6.2, "lifetime_ps": 3.5, "percent_of_heat": 2.4}, {"branch": 3, "at": "q = (0, 1/5, 0)", "equivalent_wavevectors": 2, "frequency_cm-1": 48, "speed_km_per_s": 5.6, "lifetime_ps": 6.7, "percent_of_heat": 2.3}, {"branch": 1, "at": "q = (0, 0, 1/5)", "equivalent_wavevectors": 2, "frequency_cm-1": 29, "speed_km_per_s": 3.8, "lifetime_ps": 14, "percent_of_heat": 2.3}, {"branch": 1, "at": "q = (1/9, 1/5, 0)", "equivalent_wavevectors": 4, "frequency_cm-1": 32, "speed_km_per_s": 3.0, "lifetime_ps": 14, "percent_of_heat": 2.2}], "heat_capacity_weighted_anharmonic_linewidth_percent_of_frequency": 3.1, "cubic_forces_at_classical_thermal_displacements_percent_of_harmonic": 20, "four_phonon_percent_of_heat_carrying_phonons_scattering": 15, "tunnelling_percent_of_conductivity": 22}, "ground_state": {"method": "r²SCAN", "program": "our DFT code", "energy_above_hull_meV_per_atom": 0, "magnetic_order": "none"}, "notes_on_the_results": {"notes": ["The direction of the lowest principal value lies along b.", "The conductivity would be 15% higher without four-phonon scattering, and unchanged in the relaxation-time approximation.", "Our own correction for the longest sound waves, which phono3py's mesh samples poorly, gives 13% of the conductivity.", "The grains' walls are taken to scatter every phonon. The conductivity in grains includes 0.57 W/(m K) of tunnelling, which was calculated again with the walls' scattering added to the modes' widths. The values by axis within one grain include tunnelling.", "Tunnelling isn't calculated again for the mean values without four-phonon scattering and with one isotope of each element, but is held at 0.57 W/(m K).", "By the fitted force constants, the lowest optical mode at Γ is 105 cm⁻¹, with 88% of its kinetic energy on Na (51% on Na1 and 25% on Na2); and the lowest mode of the waves that double the cell, at q = (0, 1/2, 0), is 70 cm⁻¹, moving the atoms mostly along c, with 66% of its kinetic energy on Na (24% on Na1 and 21% on Na3) and 26% on N (14% on N2 and 12% on N1). A mode can be low because its atoms are heavy, so these shares needn't show which atom is held most loosely.", "A separate calculation of its harmonic spectrum, by frozen waves, found no imaginary mode at its own wavevectors.", "The remaining notes are on the crystal's structure and ground state.", "Only estimates put some other structures of this formula higher, so one may still be lower. They rest on stored DFT results in ABINIT's r²SCAN and our DFT code's r²SCAN+rVV10, shifted by a fit to the scale of our DFT code's r²SCAN. Only the shift depends on structures that a learned potential relaxed."]}, "run_times": {"this_property": ["Drawing of randomly displaced supercells: 2 s on 4 vCPUs (AMD EPYC).", "Our DFT code, r²SCAN single point, 74 runs: from 5 s (72 atoms, 4 k-points) to 25 s (120 atoms, 2×2×2 k-mesh) on 16 vCPUs, summing to 14 min.", "Our DFT code, r²SCAN DFPT permittivity and Born charges with their ground state (24 atoms, 48 k-points, further k-points of its own for the field's response): 31 s on 16 vCPUs (AMD EPYC).", "phono3py and FourPhonon, phonon Boltzmann transport with three-phonon scattering and randomly sampled four-phonon processes, after a fit of force constants to given forces (24 atoms, 225 three-phonon q-points): 5.8 min on 16 vCPUs (Intel Xeon).", "Together these used 5.4 vCPU-hours."]}}